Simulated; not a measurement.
{"formula": "Sr3Ge2As4", "space_group": "P2_1/c", "property": "orbital make-up of the electronic states", "method": {"name": "r²SCAN+rVV10, with Löwdin's projections of the states", "program": "our DFT code", "known_error": "In our tests on 61 crystals, our DFT code and VASP agreed within 0.05 eV on a centre and 1 point on a share nine times in ten, but another choice of orbitals often changes a share by 10 to 60% of itself, and typically moves a centre by 0.1 eV, or by 0.3 for an early metal's d and 0.7 for a metal's p."}, "notes": ["Our DFT code projects the states on free atoms' orbitals, made orthogonal by Löwdin's method, and our own script averages over energy, so counts and shares are approximate.", "A shell's centre is the mean energy of the middle 80% of its filled states, over all its element's atoms, and its marks are the means around their 10% and 90% points. Its count includes its share of the bonds, so a formally empty shell has one too.", "Energies are from the valence-band top, and states are counted down to −17 eV. A shell may have gaps between its marks, so its centre is a mean and needn't be a level. Weight in a distant band can pull a mark far out, and the centre too.", "The shares of the highest filled and the lowest empty state are means over any states that are degenerate with them. Those within 0.3 eV can differ, since a flatter band nearby can outweigh that state.", "The rest of the states lies in shells that aren't named, such as most elements' outer s, or in no orbital, as between the atoms. Most metals' empty p shells aren't projected on, so their neighbours' counts and shares take in part of that weight.", "The empty d shell of Sr is projected on for the shares, and not for the counts.", "The d shell of Sr is wide enough to take in part of the neighbours' states, so its weight in the filled states can be too high."], "caution": "The crystal's structure or ground state is in some doubt; see the notes after the results.", "structure": {"cell": {"a": 7.623, "b": 18.507, "c": 7.465, "beta": 111.85}, "sites": [["Sr", "4e", 0.2187, 0.1847, 0.0119], ["Sr", "4e", 0.2555, 0.0627, 0.5114], ["Sr", "4e", 0.2604, 0.559, 0.5031], ["Ge", "4e", 0.212, 0.6287, 0.0281], ["Ge", "4e", 0.3135, 0.7401, 0.9149], ["As", "4e", 0.0084, 0.5608, 0.7538], ["As", "4e", 0.0411, 0.686, 0.2204], ["As", "4e", 0.4953, 0.5681, 0.2405], ["As", "4e", 0.4995, 0.6982, 0.7233]], "relaxed_in": "r²SCAN+rVV10", "starting_structure": "a measured one from the Crystallography Open Database"}, "values": {"filled_shells": {"Ge 4s": {"electrons_per_atom": 1.3, "centre_eV": -9.05, "lower_mark_eV": -12.4, "upper_mark_eV": -5.1}, "Ge 4p": {"electrons_per_atom": 2.5, "centre_eV": null, "lower_mark_eV": null, "upper_mark_eV": -1.7}, "As 4s": {"electrons_per_atom": 1.7, "centre_eV": -10.0, "lower_mark_eV": -11.8, "upper_mark_eV": -6.0}, "As 4p": {"electrons_per_atom": 4.3, "centre_eV": -1.81, "lower_mark_eV": -4.5, "upper_mark_eV": -0.6}}, "shares_within_0.3_eV_of_the_valence_band_top_percent": {"As 4p": 79, "Sr 4d": 12, "Ge 4p": 4, "Ge 4s": 3, "the rest": 3}, "shares_within_0.3_eV_of_the_conduction_band_bottom_percent": {"Sr 4d": 41, "As 4p": 24, "Ge 4s": 15, "Ge 4p": 11, "As 4s": 4, "the rest": 7}, "shares_of_the_highest_filled_state_percent": {"As 4p": 81, "Sr 4d": 9, "Ge 4p": 4, "Ge 4s": 4, "the rest": 2}, "shares_of_the_lowest_empty_state_percent": {"Sr 4d": 52, "As 4p": 19, "Ge 4s": 12, "Ge 4p": 10, "As 4s": 1, "the rest": 6}}, "ground_state": {"method": "r²SCAN+rVV10", "program": "our DFT code", "energy_above_hull_meV_per_atom": 0, "magnetic_order": "none"}, "notes_on_the_results": {"notes": ["Part of Ge 4p lies far down, among the s bands, which pull its lower mark down to −10.5 eV, and can pull its centre too, which comes out at −4.38 eV, so neither is given as a value.", "The remaining notes are on the crystal's structure and ground state.", "At its size, the gap in r²SCAN+rVV10 is typically 20 to 40% too narrow, by our tests, and can be under half the real one."]}, "run_times": {"this_property": ["Our DFT code, r²SCAN+rVV10 single point with density of states, 2 runs (36 atoms, 48 k-points, 192-point k-mesh for the density of states): 4.2 to 5.4 min each on 16 vCPUs (AMD EPYC).", "Of these, the runs added for the analysis of the shells (methods run: r²SCAN+rVV10) used 67 vCPU-minutes.", "Of these, the runs added for the analysis of the band edges (methods run: r²SCAN+rVV10) used 86 vCPU-minutes.", "A calculation may also rest on runs that weren't added for it."]}}